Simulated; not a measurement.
{"formula": "BaCd2P2", "space_group": "P-3m1", "property": "vacancy", "of": {"defect": "Cd vacancy", "charge": 0}, "method": {"name": "r²SCAN+rVV10 supercell, relaxed in a fixed cell", "program": "dft", "known_error": "In 25 pure metals the vacancy's energy was 0.3 eV from the measured one on average and up to 1.1 eV off, and five vacancies other than O's in compounds with a gap were 0.2 to 1.1 eV too low; no alloy or metallic compound was checked, and of magnetic compounds only two oxides, whose O vacancies were 0.3 and 0.9 eV too high."}, "notes": ["It is in a supercell of 60 atoms that repeats every 11.6 Å.", "In the compound the chemical potential of Cd is at most its element's, and wherever it is lower, the vacancy costs less by as much.", "This functional tends to spread holes that may really be localised, with a distortion and a deep level, and no starting structure was made to localise a single one.", "Only the neutral defect was calculated, though in a crystal with a gap a charged one may cost less.", "The remaining notes are on the crystal's structure and ground state.", "The gap in r²SCAN+rVV10 is typically 20 to 30% too narrow, by our tests."], "caution": "Some of these results are doubtful; see the notes after them.", "values": {"formation_energy_with_its_atom_put_in_its_element_eV": 2.39, "the_same_with_no_atom_moved_eV": 2.84, "element_as": "hcp Cd (space group P6_3/mmc)", "change_of_net_moment_muB": 0.0}, "structure": {"cell": {"a": 4.401, "c": 7.554}, "sites": [["Ba", "1a", 0, 0, 0], ["Cd", "2d", "1/3", "2/3", 0.3696], ["P", "2d", "1/3", "2/3", 0.7335]], "relaxed_in": "r²SCAN+rVV10", "starting_structure": "a calculated one from the Materials Project"}, "ground_state": {"method": "r²SCAN+rVV10", "program": "dft", "energy_above_hull_meV_per_atom": 0, "magnetic_order": "none"}, "notes_on_the_results": {"notes": ["Relaxing moves the nearest atoms: 4 P by 0.08 Å outwards on average.", "The crystal's gap in r²SCAN+rVV10 is 1.14 eV, and the vacancy leaves 2.0 holes in the valence band or near it. Electrons or holes crowd the band of so small a cell, and an estimate of that, 0.38 eV, has been taken off the energy. Even so, the vacancy's energy can lie 0.5 eV from a lone one's.", "A learned potential (PET-OMat) gave DFT its first guess, and found no other low minimum by pushing the atoms around this vacancy. Two further starting structures for DFT had a new bond between two of the vacancy's anions. Those gave no clearly lower form. Also relaxed: the same site from a starting structure with bonded anions, 1.13 eV higher (its largest move is P's 1.03 Å and its shortest new contact is P–P at 2.34 Å)."]}, "run_times": {"this_property": ["The learned potential PET-OMat, relaxations of a supercell with a vacancy (59 atoms, 1 defect position): 20 s on 16 vCPUs (AMD EPYC).", "r²SCAN+rVV10 relaxation in a fixed cell, 4 runs (4 k-points): from 16 s (60 atoms, 4 steps) to 64 s (59 atoms, 9 steps) on 16 vCPUs (Intel Xeon), summing to 2.2 min.", "r²SCAN+rVV10 single point, 8 runs (59 atoms): from 14 s (4 k-points) to 59 s (4 k-points, spin-polarised) on 16 vCPUs, summing to 4.8 min.", "r²SCAN+rVV10 single point, 2 runs (5 atoms): 5 s (48 k-points) and 11 s (324 k-points) on 4 vCPUs (Intel Xeon).", "Together these used 2.0 vCPU-hours.", "Its runs, timed or not, include those on the perfect crystal, but not any shared ones behind its element's energy."]}}